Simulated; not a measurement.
{"formula": "LuNbO4", "space_group": "C2/c", "property": "surface energy and band edges", "of": {"face": "(1 1 0)", "termination": "LuO, with O at 0.43 Å beneath it as cut"}, "method": {"name": "r²SCAN on a slab, with HSE06 for the band edges that are marked so", "program": "dft", "known_error": "In our tests on ten faces, ionisation energies were on average 0.4 eV off in HSE06 and 0.8 in r²SCAN, and up to 1.1 and 1.7 too low (MgO), and seven faces' affinities 0.3 and 0.4 eV off on average, and up to 0.9 and 1.2; the surface energy is untested."}, "notes": ["The cut breaks 19.8 Lu–O (2.27 to 2.37 Å) bonds per nm², for the two new faces together.", "The slab is bare and stoichiometric. A learned potential (PET-OMat) chose its cut and starting positions, from which r²SCAN relaxed it, with its middle held. A reconstruction may have been missed.", "The remaining notes are on the crystal's structure and ground state.", "In a wide-gap oxide of Ti, V, Nb, Ta, Mo or W, the gap in r²SCAN is typically 0 to 15% below the measured edge of absorption, by our tests."], "structure": {"cell": {"a": 7.015, "b": 10.833, "c": 5.054, "beta": 132.18}, "sites": [["Lu", "4e", 0, 0.1282, 0.25], ["Nb", "4e", 0, 0.6098, 0.25], ["O", "8f", 0.1652, 0.2881, 0.6631], ["O", "8f", 0.2498, 0.0324, 0.7931]], "relaxed_in": "r²SCAN", "starting_structure": "a calculated one from the Materials Project", "slab": {"atoms": 60, "thickness_A": 23.4, "surface_cell": {"a": 5.05, "b": 6.45, "gamma": 68.6}}}, "values": {"surface_energy_J_per_m2": 1.26, "ionisation_energy_eV": 5.91, "electron_affinity_eV": 1.82, "ionisation_energy_hse06_eV": 6.6, "electron_affinity_hse06_eV": 1.37, "gap_at_face_eV": 4.09, "tensile_surface_stress_averaged_over_directions_N_per_m": 1.4, "outer_atoms_move_out_from_slab_middle_A": {"Lu": -0.33, "O": 0.15}}, "ground_state": {"method": "r²SCAN", "program": "dft", "energy_above_hull_meV_per_atom": 0, "magnetic_order": "none"}, "run_times": {"this_property": ["The learned potential PET-OMat, first guess at the structure, which DFT may not use (12 atoms): 12 s on 4 vCPUs (Intel Xeon).", "The learned potential PET-OMat, screening and relaxations of candidate slabs, 3 runs (at most 128 atoms): from 63 s (1 face) to 5.8 min (14 faces) on 16 vCPUs (Intel Xeon), summing to 8.3 min.", "r²SCAN relaxation in a fixed cell, 6 runs (cell with vacuum): from 27 s (24 atoms, 16 k-points, 5 steps) to 2.9 min (60 atoms, 12 k-points, 9 steps) on 16 vCPUs (AMD EPYC), summing to 10 min.", "r²SCAN single point, 8 runs: from 5 s (12 atoms, 80 k-points) to 52 s (36 atoms, 16 k-points, cell with vacuum) on 4 vCPUs, summing to 2.3 min.", "r²SCAN single point, 4 runs (16 k-points, cell with vacuum): from 18 s (36 atoms) to 39 s (60 atoms) on 16 vCPUs (AMD EPYC), summing to 1.9 min.", "r²SCAN single point with band energies, 3 runs (16 k-points, cell with vacuum): from 27 s (36 atoms, bands at 38 k-points) to 1.7 min (60 atoms, bands at 29 k-points) on 16 vCPUs (AMD EPYC), summing to 3.6 min.", "r²SCAN single point with band energies, 2 runs (12 atoms, bands at 1 k-point): 4 s (45 k-points) and 5 s (48 k-points) on 4 vCPUs (AMD EPYC).", "HSE06 single point with band energies (12 atoms, 45 k-points, bands at 6 k-points): 61 s on 16 vCPUs (Intel Xeon).", "HSE06 single point, 3 runs (cell with vacuum): from 2.4 min (24 atoms, 9 k-points) to 3.7 min (36 atoms, 6 k-points) on 16 vCPUs (AMD EPYC), summing to 9.7 min.", "Together these used 9.4 vCPU-hours.", "These runs were for 3 cuts of its faces together."]}}